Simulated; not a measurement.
{"formula": "MgHf2Ga9", "space_group": "P4/mmm", "property": "electric field gradients and quadrupole couplings", "method": {"name": "r²SCAN", "program": "dft", "known_error": "In our tests on 74 crystals, 83 quadrupole couplings of various elements lay typically 10% from the measured ones, and within 25% four times in five, though small ones can be far off."}, "notes": ["The gradients are for atoms at rest. Vzz is the tensor's principal value of largest size. A coupling is the size of eQVzz/h, for the isotope's tabulated quadrupole moment Q (Stone, IAEA, INDC(NDS)-0833, 2021). A site's number counts its element's sites in the structure's order.", "Spin–orbit coupling is left out, which can move the gradients at and beside Hf. In our tests it moved some heavy elements' by next to nothing, and Bi's in Bi₂Se₃ by over half."], "caution": "Some of these results are doubtful; see the notes after them.", "values": {"sites": {"Mg": {"Vzz_1e21_V_per_m2": 0.56, "asymmetry": 0.0, "isotope": "25Mg", "quadrupole_coupling_size_MHz": 2.68, "highest_NQR_line_MHz": 0.804}, "Hf": {"Vzz_1e21_V_per_m2": -0.59, "asymmetry": 0.0, "isotope": "177Hf", "quadrupole_coupling_size_MHz": 48.2, "highest_NQR_line_MHz": 10.3}, "Ga1": {"Vzz_1e21_V_per_m2": 2.62, "asymmetry": 0.0, "Vzz_axis": "along c", "isotope": "69Ga", "quadrupole_coupling_size_MHz": 10.8, "highest_NQR_line_MHz": 5.42}, "Ga2": {"Vzz_1e21_V_per_m2": 8.41, "asymmetry": 0.09, "Vzz_axis": "at right angles to c", "isotope": "69Ga", "quadrupole_coupling_size_MHz": 34.8, "highest_NQR_line_MHz": 17.4}, "Ga3": {"Vzz_1e21_V_per_m2": 8.88, "asymmetry": 0.0, "Vzz_axis": "along c", "isotope": "69Ga", "quadrupole_coupling_size_MHz": 36.7, "highest_NQR_line_MHz": 18.4}, "Ga4": {"Vzz_1e21_V_per_m2": 5.5, "asymmetry": 0.03, "Vzz_axis": "at right angles to c", "isotope": "69Ga", "quadrupole_coupling_size_MHz": 22.7, "highest_NQR_line_MHz": 11.4}}}, "structure": {"cell": {"a": 4.056, "c": 12.419}, "sites": [["Mg", "1a", 0, 0, 0], ["Hf", "2g", 0, 0, 0.339], ["Ga", "1c", 0.5, 0.5, 0], ["Ga", "2e", 0, 0.5, 0.5], ["Ga", "2h", 0.5, 0.5, 0.3334], ["Ga", "4i", 0, 0.5, 0.1667]], "relaxed_in": "r²SCAN", "starting_structure": "a calculated one from the Alexandria database"}, "ground_state": {"method": "r²SCAN", "program": "dft", "energy_above_hull_meV_per_atom": 73, "magnetic_order": "none"}, "notes_on_the_results": {"notes": ["By Löwdin's projections, Ga2's p orbital along the axis of Vzz holds 0.58 electrons, and the two across it 0.76 each on average; Ga3's p orbital along the axis of Vzz holds 0.56 electrons, and the two across it 0.76 each on average; Ga4's p orbital along the axis of Vzz holds 0.60 electrons, and the two across it 0.78 each on average. These counts move charge from anions to cations, so they compare only between sites with like neighbours, and to about 0.03 electron. In our tests an imbalance of under 0.2 electron followed the gradient poorly.", "At Mg and Hf, a coarser mesh of k-points may change the gradient by up to a quarter, or by 0.04 × 10²¹ V/m² where it is small."]}, "run_times": {"this_property": ["r²SCAN single point with electric field gradients (12 atoms, 968 k-points): 13 s on 16 vCPUs (AMD EPYC).", "r²SCAN single point with electric field gradients (12 atoms, 432 k-points): 22 s on 4 vCPUs (AMD EPYC).", "r²SCAN single point (12 atoms, 432 k-points): 31 s on 4 vCPUs (AMD EPYC).", "Together these used 7.0 vCPU-minutes."]}}